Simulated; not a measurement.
{"formula": "Zr5Sn3", "space_group": "P6_3/mcm", "property": "Bader charges", "method": {"name": "r²SCAN, with Bader's analysis of the density", "program": "our DFT code", "known_error": "In our tests on over 100 crystals, our DFT code's and VASP's mean charges of an element differed by 0.01 e in the median, and by about 0.3 e at most, in perchlorates, where our DFT code's match a calculation with all the electrons."}, "notes": ["Sites are numbered by element in the order of the structure's list, and are given only where an element's atoms differ by 0.05 e or more.", "A Bader charge is not an oxidation state: in a salt it's usually smaller, and in an alloy it also counts how the atoms share the space.", "Our own script averages the atoms' charges, and gives any maximum of the density on a bond between two like atoms of a non-metal or metalloid to those atoms.", "Electrons between the atoms, as in an electride, count as an atom's unless the density has a maximum there.", "The values leave out spin–orbit coupling."], "values": {"mean_charges_e": {"Zr": 1.06, "Sn": -1.76}, "charges_of_unlike_sites_e": {"Zr1": 1.01, "Zr2": 1.09}, "mean_basin_volumes_Å3": {"Zr": 18.5, "Sn": 30.0}}, "structure": {"cell": {"a": 8.521, "c": 5.795}, "sites": [["Zr", "4d", "1/3", "2/3", 0], ["Zr", "6g", 0.2484, 0, 0.25], ["Sn", "6g", 0.6089, 0, 0.25]], "relaxed_in": "r²SCAN", "starting_structure": "a calculated one from the Materials Project"}, "ground_state": {"method": "r²SCAN", "program": "our DFT code", "energy_above_hull_meV_per_atom": 0, "magnetic_order": "none"}, "run_times": {"this_property": ["Our DFT code, r²SCAN single point with Bader charges (16 atoms, 324 k-points): 40 s on 4 vCPUs (AMD EPYC)."]}}